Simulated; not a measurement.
{"formula": "Co4Pt5", "space_group": "I4/mmm", "property": "Bader charges", "method": {"name": "r²SCAN, with Bader's analysis of the density", "program": "our DFT code", "known_error": "In our tests on over 100 crystals, our DFT code's and VASP's mean charges of an element differed by 0.01 e in the median, and by about 0.3 e at most, in perchlorates, where our DFT code's match a calculation with all the electrons."}, "notes": ["Sites are numbered by element in the order of the structure's list, and are given only where an element's atoms differ by 0.05 e or more.", "A Bader charge is not an oxidation state: in a salt it's usually smaller, and in an alloy it also counts how the atoms share the space.", "Our own script averages the atoms' charges, and gives any maximum of the density on a bond between two like atoms of a non-metal or metalloid to those atoms.", "Electrons between the atoms, as in an electride, count as an atom's unless the density has a maximum there.", "The values leave out spin–orbit coupling.", "The remaining notes are on the crystal's structure and ground state.", "r²SCAN puts the magnetic metals Cr, Fe and Co too low in energy beside many of their compounds, so one that has been made can seem unstable, most of all where that element is among its competing phases.", "r²SCAN can give a metal moments that are too large, or that the real one lacks, and can choose the wrong order."], "structure": {"cell": {"a": 7.987, "c": 3.822}, "sites": [["Co", "8i", 0.3517, 0, 0], ["Pt", "2a", 0, 0, 0], ["Pt", "8h", 0.3294, 0.3294, 0]], "relaxed_in": "r²SCAN", "starting_structure": "a calculated one from the Alexandria database"}, "values": {"mean_charges_e": {"Co": 0.44, "Pt": -0.35}, "charges_of_unlike_sites_e": {"Pt1": -0.27, "Pt2": -0.37}, "mean_basin_volumes_Å3": {"Co": 10.3, "Pt": 16.1}}, "ground_state": {"method": "r²SCAN", "program": "our DFT code", "energy_above_hull_meV_per_atom": 48, "magnetic_order": "ferromagnetic"}, "notes_on_the_results": {"notes": ["The remaining notes are on the crystal's structure and ground state.", "Another structure of this formula, one from Alexandria in space group I4/mmm too but with its atoms arranged differently, lies 9 meV per atom below the crystal."]}, "run_times": {"this_property": ["Our DFT code, r²SCAN single point with Bader charges (9 atoms, 1,296 k-points, spin-polarised): 46 s on 16 vCPUs (AMD EPYC)."]}}